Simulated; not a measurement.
{"formula": "Ag3Bi3NpS8", "space_group": "R-3m", "property": "refractive index and optical absorption", "method": {"name": "r²SCAN by independent particles, moved to HSE06's gap, without excitons, local fields, phonons or spin–orbit coupling", "program": "dft", "known_error": "We have no test on magnets, and in our tests on 54 other crystals with direct gaps over 1.2 eV, it missed the refractive index measured below the gap by 3% on average."}, "notes": ["Spin–orbit coupling, which is left out, splits a partly filled f shell, and may change the gap and this spectrum markedly.", "The onsets share the error of HSE06's gap. We have no test on such magnets, and in our tests on four magnetic dioxides of actinides HSE06 missed the measured gap by 0.3 eV on average.", "Coordinates of k are in the reciprocal axes of the conventional cell.", "The remaining notes are on the crystal's structure and ground state.", "A partly filled 5f shell has several states in r²SCAN, and a calculation can end in one that is up to 0.1 eV per atom above the lowest, with another gap and another ranking of the magnetic orders.", "The ground state's moments on neptunium are the spins alone, without the orbital moments that spin–orbit coupling brings. The real moments on neptunium, and their order, may be quite different, or they may vanish.", "r²SCAN puts the filled 5f levels of neptunium too high and the empty ones too low, so the real gap may be much wider than r²SCAN's.", "r²SCAN can choose the wrong magnetic order, or give one to a crystal that really has none."], "caution": "Some of these results are doubtful; see the notes after them.", "values": {"refractive_index_at_long_wavelengths": 3.25, "electronic_permittivity": 10.6, "refractive_index_at_589_nm": 3.77, "refractive_index_at_589_nm_by_polarisation": {"across c": 3.91, "along c": 3.49}, "birefringence_at_long_wavelengths": 0.272, "birefringence_at_589_nm": 0.42, "abbe_number": null, "onset_of_direct_absorption_at_1_per_μm_eV": 2.2, "onset_above_band_gap_eV": 1.11, "onset_of_direct_absorption_at_10_per_μm_eV": 2.73, "direct_absorption_at_589_nm_per_μm": 0.79, "efficiency_of_an_ideal_solar_cell_0.5_μm_thick_by_direct_absorption_percent": 10.5}, "structure": {"cell": {"a": 8.108, "c": 18.572}, "sites": [["Ag", "9d", 0.5, 0, 0.5], ["Bi", "9e", 0.5, 0, 0], ["Np", "3a", 0, 0, 0], ["S", "6c", 0, 0, 0.2468], ["S", "18h", 0.1604, 0.8396, 0.0819]], "relaxed_in": "r²SCAN", "starting_structure": "a calculated one from the Alexandria database"}, "ground_state": {"method": "r²SCAN", "program": "dft", "energy_above_hull_meV_per_atom": 8, "magnetic_order": "ferromagnetic", "kind_of_order_is_decided_in_this_method": false}, "notes_on_the_results": {"notes": ["Every transition is moved up by 0.82 eV, which makes the least direct gap 1.68 eV, as in HSE06. The band gap in HSE06 is 1.10 eV, and without phonons nothing is absorbed between the two.", "The transition across r²SCAN's least direct gap, at the zone-boundary point k = (0, 0.5, 1), is forbidden or nearly so: its Kane energy 2|p|²/m is under 0.01 eV. The first transition at that point whose mean Kane energy is 1 eV or more lies 1.42 eV higher.", "Direct absorption that is under 1 per μm, but can still matter in a thick piece, begins at the least direct gap of 1.68 eV.", "Some polarisation reaches 1 per μm at 1.85 eV, and at 2.22 eV all of them do, a spread of 0.37 eV. By axis, it is first reached at 2.22 eV across c and 1.85 eV along c. In between, the strongest absorption falls back to 1.1 per μm, at 2.16 eV.", "Up to 9 eV, the mean ε₂, smoothed by 0.1 eV, has a peak of 22 at 3.8 eV.", "Light of 589 nm lies above the direct gap, so the index there is the real part of a complex one, which we haven't tested and which can change fast with the wavelength. The mean index rises by 0.6224 from 656 to 486 nm, for an Abbe number of 4.4, which doesn't count, since the crystal absorbs at or near those wavelengths.", "The mean indices, the absorption, its onsets and the efficiency are from n and k averaged over the three principal polarisations, whose permittivities are the eigenvalues of the complex tensor. The electronic permittivity is the mean of those eigenvalues in the static limit, and so needn't be the mean index squared. At 589 nm the three polarisations have indices of 3.49, 3.91 and 3.91, and coefficients 4πk/λ of 1.1, 0.63 and 0.63 per μm. Where the polarisations differ much, a real film or powder can be far from their mean, depending on its grains' size and orientation.", "Sunlight (AM1.5G) offers 44.3 mA/cm² above the band gap of 1.10 eV, of which a film 500 nm thick on a mirror, with no reflection at its front, absorbs 14.7 by direct transitions. With only the radiative loss of a perfect absorber with that gap, a film's efficiency would be 10.5%. With so indirect a gap a real film also absorbs with a phonon's help, as silicon does, and could be far more efficient.", "A first run for the spectrum, which isn't listed, settled in another electronic state. It was repeated from the ground state's saved density, and its time includes finding that density again. That density is from an SCF without the optical output, with a smearing of 0.05 eV, starting moments of up to 2.96 μB (the ground state's reach 2.96) and the setting mixing: {negative_modes: turned}. The listed iterations are the optical run's alone. In a magnet one shift for all transitions is crude, and those within an ion's own shell, which colour many such crystals, are missing. With Bi and Np, spin–orbit coupling could lower the edge by anything from almost nothing to about 1.2 eV, and no value from this spectrum is corrected for that. If p, d or f levels of Bi and Np form a band edge, spin–orbit coupling mixes them, which can brighten a weak or forbidden transition, though not one that parity forbids, and can shrink the spread between polarisations. r²SCAN misplaces the f levels of Np, so the transitions from or to them are unreliable.", "The remaining notes are on the crystal's structure and ground state.", "The magnetic order is undecided, since the states that were compared may fill their orbitals differently."]}, "run_times": {"this_property": ["HSE06 single point with band energies, with its SCF unconverged (15 atoms, 3×3×3 k-mesh, bands at 3 k-points, spin-polarised): 59 s on 16 vCPUs (Intel Xeon).", "HSE06 single point with band energies, 2 runs (15 atoms, 3×3×3 k-mesh, bands at 3 k-points, spin-polarised): 3.4 to 4.4 min each on 16 vCPUs (Intel Xeon).", "PBEsol+U single point, 2 runs (15 atoms, 9 k-points, spin-polarised): 7 to 9 s each on 4 vCPUs (AMD EPYC).", "PBEsol+U search for the lowest filling of the orbitals (15 atoms, 9 k-points, spin-polarised, light settings): 51 s on 4 vCPUs (AMD EPYC).", "r²SCAN single point with independent-particle optics, 2 runs (15 atoms, 5×5×5 k-mesh, spin-polarised): 51 s (1 k-point for the optics, 35 empty bands) and 12 min (78 empty bands, k·p interpolation between the k-points) on 16 vCPUs (Intel Xeon).", "Together these used 5.8 vCPU-hours."]}}